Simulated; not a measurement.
{"formula": "TaNi2Te2S", "space_group": "P2_1/m", "property": "one free layer's structure and bands, and the energy to peel it off the crystal", "method": {"name": "r²SCAN+rVV10", "program": "dft", "known_error": "In our tests its exfoliation energies lay within the wide scatter of measurements for three crystals and 35% under the one measurement for a fourth, and of gapless layers only graphene has been compared, whose work function it put 0.3 eV too low."}, "notes": ["The layer's values leave out spin–orbit coupling.", "The shortest contact between the crystal's layers is Te–Te.", "The layer was relaxed with about 14 Å of vacuum between its images, keeping its symmetry, and wasn't tested for distortions or unstable vibrations. Its cell is converged to about 0.3% by its stress, with any steps made between relaxations in fixed cells.", "The space group and the ground state are the bulk crystal's, as are the sizes of the errors in the later notes, though their warnings about the method hold for the layer too."], "structure": {"free_layer": {"layer_group_in_its_standard_setting": "p2_1/m11", "cell": {"a": 3.68, "b": 10.33, "gamma": 90.0}, "columns": ["element", "x", "y", "height_Å"], "atoms": [["Ni", 0.75, 0.9656, -0.738], ["Ni", 0.25, 0.4169, -0.035], ["Ni", 0.75, 0.5831, 0.035], ["Ni", 0.25, 0.0344, 0.738], ["Ta", 0.75, 0.2112, -0.059], ["Ta", 0.25, 0.7888, 0.059], ["Te", 0.75, 0.7474, -1.962], ["Te", 0.25, 0.0887, -1.905], ["Te", 0.75, 0.9113, 1.905], ["Te", 0.25, 0.2526, 1.962], ["S", 0.75, 0.4043, -1.287], ["S", 0.25, 0.5957, 1.287]], "relaxed_in": "r²SCAN+rVV10"}, "bulk_crystal": {"cell": {"a": 7.224, "b": 3.693, "c": 10.032, "beta": 108.53}, "sites": [["Ni", "2e", 0.0484, 0.25, 0.4347], ["Ni", "2e", 0.585, 0.25, 0.0841], ["Ta", "2e", 0.2122, 0.25, 0.711], ["Te", "2e", 0.7063, 0.25, 0.4852], ["Te", "2e", 0.9689, 0.25, 0.1665], ["S", "2e", 0.5408, 0.25, 0.8513]], "relaxed_in": "r²SCAN+rVV10", "starting_structure": "a calculated one, made by putting other elements into a structure from the Materials Project or the Crystallography Open Database and relaxing it with the learned potential PET-OMat"}}, "values": {"exfoliation_energy_meV_per_Å2": 22.4, "exfoliation_energy_meV_per_atom": 71, "layer_band_gap_eV": 0.0, "layer_states_at_fermi_level_per_eV_per_atom": 0.51, "layer_work_function_eV": 4.83, "layer_magnetic_order": "none", "layer_thickness_between_outermost_nuclei_Å": 3.92, "layer_strain_when_freed_percent": {"least": -0.3, "greatest": 0.0}, "layer_spacing_in_the_crystal_Å": 6.65, "shortest_contact_between_layers_Å": 3.6}, "ground_state": {"method": "r²SCAN+rVV10", "program": "dft", "energy_above_hull_meV_per_atom": 50, "magnetic_order": "none"}, "run_times": {"this_property": ["r²SCAN+rVV10 single point, 14 runs (12 atoms): from 14 s (90 k-points, cell with vacuum) to 67 s (900 k-points) on 16 vCPUs (AMD EPYC), summing to 9.5 min.", "r²SCAN+rVV10 relaxation in a fixed cell, 4 runs (12 atoms, 90 k-points, cell with vacuum): from 22 s to 27 s (both of those: 6 steps) on 16 vCPUs (AMD EPYC), summing to 94 s.", "r²SCAN+rVV10 single point with band energies (12 atoms, 90 k-points, bands at 106 k-points, cell with vacuum): 31 s on 16 vCPUs (AMD EPYC).", "Together these used 3.1 vCPU-hours."]}}